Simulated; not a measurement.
{"formula": "Ca2LaCu4Si4", "space_group": "Immm", "property": "orbital make-up of the electronic states", "method": {"name": "r²SCAN, with Löwdin's projections of the states", "program": "our DFT code", "known_error": "In our tests on 61 crystals, our DFT code and VASP agreed within 0.05 eV on a centre and 1 point on a share nine times in ten, but another choice of orbitals often changes a share by 10 to 60% of itself, and typically moves a centre by 0.1 eV, or by 0.3 for an early metal's d and 0.7 for a metal's p."}, "notes": ["Our DFT code projects the states on free atoms' orbitals, made orthogonal by Löwdin's method, and our own script averages over energy, so counts and shares are approximate.", "A shell's centre is the mean energy of the middle 80% of its filled states, over all its element's atoms, and its marks are the means around their 10% and 90% points. Its count includes its share of the bonds, so a formally empty shell has one too.", "Energies are from the Fermi level, and states are counted down to −12 eV, or −17 for La 5d and Si 3p. A shell may have gaps between its marks, so its centre is a mean and needn't be a level. Weight in a distant band can pull a mark far out, and the centre too.", "Densities of states are of both spins, and are converged to about 5%, except beside narrow peaks and in dips. Those at the Fermi level are averaged over about 0.1 eV, so beside a steep edge they take in its tail.", "The rest of the states lies in shells that aren't named, such as most elements' outer s, or in no orbital, as between the atoms. Most metals' empty p shells aren't projected on, so their neighbours' counts and shares take in part of that weight.", "The empty d shell of Ca is projected on for the shares, and not for the counts.", "The d shells of Ca and La are wide enough to take in part of the neighbours' states, so their weight in the filled states and at the Fermi level can be too high.", "The f shell of La is empty in the free atom, so its count is mixed in from other states, and its weight in the filled states and at the Fermi level depends much on the projection."], "structure": {"cell": {"a": 4.136, "b": 4.214, "c": 23.427}, "sites": [["Ca", "4i", 0, 0, 0.1513], ["La", "2b", 0, 0.5, 0.5], ["Cu", "4i", 0, 0, 0.4009], ["Cu", "4j", 0.5, 0, 0.2498], ["Si", "4i", 0, 0, 0.3019], ["Si", "4j", 0.5, 0, 0.4483]], "relaxed_in": "r²SCAN", "starting_structure": "a calculated one from the Open Quantum Materials Database"}, "values": {"filled_shells": {"La 5d": {"electrons_per_atom": 2.3, "centre_eV": -2.48, "lower_mark_eV": -7.6, "upper_mark_eV": -0.4}, "La 4f": {"electrons_per_atom": 0.2, "centre_eV": -1.81, "lower_mark_eV": -5.1, "upper_mark_eV": -0.3}, "Cu 3d": {"electrons_per_atom": 9.7, "centre_eV": -3.53, "lower_mark_eV": -4.4, "upper_mark_eV": -2.6}, "Si 3p": {"electrons_per_atom": 3.5, "centre_eV": -2.7, "lower_mark_eV": -5.5, "upper_mark_eV": -0.6}}, "states_at_the_fermi_level_per_eV_per_atom": 0.41, "mean_states_per_eV_per_atom_in_ranges_from_the_fermi_level": {"−1.5 to 0 eV": 0.52, "−0.3 to 0 eV": 0.4, "0 to 0.3 eV": 0.43, "0 to 1.5 eV": 0.35}, "shares_at_the_fermi_level_percent": {"Si 3p": 41, "Ca 3d": 17, "La 5d": 15, "Cu 3d": 11, "La 4f": 2, "the rest": 14}, "states_at_the_fermi_level_per_eV_per_atom_of_its_element": {"Ca 3d": 0.38, "La 5d": 0.69, "La 4f": 0.076, "Cu 3d": 0.13, "Si 3p": 0.47}}, "ground_state": {"method": "r²SCAN", "program": "our DFT code", "energy_above_hull_meV_per_atom": 16, "magnetic_order": "none"}, "notes_on_the_results": {"notes": ["Within 1.5 eV of the Fermi level the density of states, per eV and atom and averaged over about 0.1 eV, is highest (0.71) at −1.30 eV. Within 1.5 eV of the Fermi level it is lowest (0.24) at the upper end of that range."]}, "run_times": {"this_property": ["Our DFT code, r²SCAN single point with density of states, 2 runs (11 atoms, 9×9×9 k-mesh, 16×16×16 k-mesh for the density of states): 53 to 65 s each on 16 vCPUs (AMD EPYC).", "Of these, the runs added for the analysis of the shells (methods run: r²SCAN) used 17 vCPU-minutes.", "Of these, the runs added for the analysis of the Fermi level (methods run: r²SCAN) used 14 vCPU-minutes.", "A calculation may also rest on runs that weren't added for it."]}}